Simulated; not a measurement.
{"formula": "Nb5B6", "space_group": "Cmmm", "property": "surface energy and work function", "of": {"face": "(0 2 1)", "terminations": ["half a plane of Nb, with B at 0.34 Å beneath it as cut", "half a plane of Nb, with Nb at 0.37 Å, Nb at 0.72 Å, Nb at 1.08 Å and Nb at 1.45 Å beneath it as cut"]}, "method": {"name": "r²SCAN on a slab", "program": "dft", "known_error": "In our r²SCAN tests, work functions were 0.2 eV too low on average and up to 0.7 (37 faces of 16 crystals), and five elements' mean surface energies within 21% of measurement; compounds' are untested."}, "notes": ["The surface stress is rough: in our test on one face of a metal, it went from 0.8 to 1.9 N/m with the mesh and the thickness.", "The cut leaves half of one plane on each side, and a face that ends in a whole plane can have very different values.", "The cut breaks 52.1 Nb–B (2.37 to 2.58 Å) and 26.7 Nb–Nb (2.93 to 3.30 Å) bonds per nm², for the two new faces together.", "The slab's two sides differ, so its energy and stress are their means, and any pair of numbers is in the order of the terminations.", "The slab is bare and stoichiometric. A learned potential (PET-OMat) chose its cut and starting positions, from which r²SCAN relaxed it, with its middle held. A reconstruction may have been missed, and no other thickness was tried."], "structure": {"cell": {"a": 3.155, "b": 22.804, "c": 3.304}, "sites": [["Nb", "2a", 0, 0, 0], ["Nb", "4i", 0, 0.3858, 0], ["Nb", "4j", 0, 0.1943, 0.5], ["B", "4i", 0, 0.2726, 0], ["B", "4j", 0, 0.0818, 0.5], ["B", "4j", 0, 0.4604, 0.5]], "relaxed_in": "r²SCAN", "starting_structure": "a calculated one from the Materials Project", "slab": {"atoms": 88, "thickness_A": 12.7, "surface_cell": {"a": 3.16, "b": 23.74, "gamma": 90.0}}}, "values": {"mean_surface_energy_J_per_m2": 3.8, "work_function_eV": [4.62, 3.91], "mean_tensile_surface_stress_averaged_over_directions_N_per_m": 2.5, "outer_atoms_move_out_from_slab_middle_A": [{"Nb": -0.14}, {"Nb": -0.1}]}, "ground_state": {"method": "r²SCAN", "program": "dft", "energy_above_hull_meV_per_atom": 0, "magnetic_order": "none"}, "notes_on_the_results": {"notes": ["Another cut of this face gives 4.01 J/m², as the mean of its two sides.", "Another cut of this face gives 4.0 J/m²."]}, "run_times": {"this_property": ["The learned potential PET-OMat, first guess at the structure, which DFT may not use (11 atoms): 8 s on 4 vCPUs (AMD EPYC).", "The learned potential PET-OMat, screening and relaxations of candidate slabs, 3 runs (at most 112 atoms): from 30 s (1 face) to 3.5 min (15 faces) on 16 vCPUs, summing to 5.0 min.", "r²SCAN relaxation in a fixed cell, 5 runs (cell with vacuum): from 31 s (11 atoms, 132 k-points, 5 steps) to 20 min (88 atoms, 24 k-points, 8 steps) on 16 vCPUs (AMD EPYC), summing to 53 min.", "r²SCAN single point (11 atoms, 306 k-points, cell with vacuum): 17 s on 4 vCPUs (AMD EPYC).", "r²SCAN single point, 8 runs: from 15 s (11 atoms, 1,800 k-points) to 5.3 min (88 atoms, 54 k-points, cell with vacuum) on 16 vCPUs, summing to 16 min.", "Together these used 20 vCPU-hours.", "These runs were for 5 cuts of its faces together."]}}